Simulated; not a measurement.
{"formula": "LaTiSn3", "space_group": "P6_3/mmc", "property": "electric field gradients and quadrupole couplings", "method": {"name": "r²SCAN", "program": "dft", "known_error": "In our tests on 74 crystals, 83 quadrupole couplings of various elements lay typically 10% from the measured ones, and within 25% four times in five, though small ones can be far off."}, "notes": ["The gradients are for atoms at rest. Vzz is the tensor's principal value of largest size. A coupling is the size of eQVzz/h, for the isotope's tabulated quadrupole moment Q (Stone, IAEA, INDC(NDS)-0833, 2021).", "Spin–orbit coupling is left out, which can move the gradients at and beside Sn. In our tests it moved some heavy elements' by next to nothing, and Bi's in Bi₂Se₃ by over half."], "caution": "Some of these results are doubtful; see the notes after them.", "values": {"sites": {"La": {"Vzz_1e21_V_per_m2": -0.61, "asymmetry": 0.0, "Vzz_axis": "along c", "isotope": "139La", "quadrupole_coupling_size_MHz": 3.05, "highest_NQR_line_MHz": 0.654}, "Ti": {"Vzz_1e21_V_per_m2": -3.66, "asymmetry": 0.0, "isotope": "49Ti", "quadrupole_coupling_size_MHz": 21.8, "highest_NQR_line_MHz": 4.68}, "Sn": {"Vzz_1e21_V_per_m2": 5.61, "asymmetry": 0.91}}}, "structure": {"cell": {"a": 6.905, "c": 6.2}, "sites": [["La", "2c", "1/3", "2/3", 0.25], ["Ti", "2a", 0, 0, 0], ["Sn", "6h", 0.808, 0.616, 0.25]], "relaxed_in": "r²SCAN", "starting_structure": "a calculated one from the Alexandria database"}, "ground_state": {"method": "r²SCAN", "program": "dft", "energy_above_hull_meV_per_atom": 0, "magnetic_order": "none"}, "notes_on_the_results": {"notes": ["At Ti and Sn, a coarser mesh of k-points may change the gradient by up to a quarter, or by 0.04 × 10²¹ V/m² where it is small.", "Where the asymmetry is near 1, Vzz's sign and axis say little."]}, "run_times": {"this_property": ["r²SCAN single point with electric field gradients (10 atoms, 1,872 k-points): 20 s on 16 vCPUs (AMD EPYC).", "r²SCAN single point with electric field gradients (10 atoms, 810 k-points): 31 s on 4 vCPUs (AMD EPYC).", "Together these used 7.4 vCPU-minutes."]}}